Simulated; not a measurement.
{"formula": "CrFe4Al3", "space_group": "P4/mmm", "property": "altermagnetism and spin splitting", "method": {"name": "r²SCAN", "program": "dft", "known_error": "Its classing of a given order agreed with a second analysis for all 137 antiferromagnets in our tests, so it is as sure as the calculated order and structure."}, "notes": ["The remaining notes are on the crystal's structure and ground state.", "r²SCAN puts the magnetic metals Cr, Fe and Co too low in energy beside many of their compounds, so one that has been made can seem unstable, most of all where that element is among its competing phases.", "r²SCAN can give a metal moments that are too large, or that the real one lacks, and can choose the wrong order."], "structure": {"cell": {"a": 2.935, "c": 11.323}, "sites": [["Cr", "1a", 0, 0, 0], ["Fe", "2h", 0.5, 0.5, 0.1168], ["Fe", "2h", 0.5, 0.5, 0.374], ["Al", "1b", 0, 0, 0.5], ["Al", "2g", 0, 0, 0.2498]], "relaxed_in": "r²SCAN", "starting_structure": "a calculated one from the Alexandria database"}, "values": {"is_altermagnet": false, "largest_spin_moment_within_a_sphere_μB": 2.46}, "ground_state": {"method": "r²SCAN", "program": "dft", "energy_above_hull_meV_per_atom": 160, "magnetic_order": "antiferromagnetic"}, "notes_on_the_results": {"notes": ["In the calculated order, spins are parallel out to 2.91 Å, and opposed in all of the Fe1–Fe1 pairs at 2.93 Å and in all of the Fe2–Fe2 pairs at 2.93 Å. An element's sites are numbered as they come in the structure. The real crystal's pattern can be another.", "It isn't an altermagnet, since a translation takes one spin's atoms to the other's, which makes the two spins' bands the same at every k-point. None of the orders that were searched is one."]}}